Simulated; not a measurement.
{"formula": "Zr2ZnN", "space_group": "R-3m", "property": "plasma frequency and Fermi velocity", "method": {"name": "r²SCAN", "program": "The DFT code and BoltzTraP2 26.3.1", "known_error": "In our tests on 28 metals, its plasma frequencies missed the measured ones by 13% in the median and were mostly too high, most of all in the magnets Fe and FeSn, at 1.7 and 2.6 times the measured."}, "notes": ["BoltzTraP2 interpolated the bands from 1030 irreducible k-points. The sums over the Fermi surface are at 300 K, without spin–orbit coupling. The plasma frequency is Drude's, unscreened. All electrons are taken to have one mean free path λ, which isn't calculated. Correlations that make electrons heavier are left out."], "caution": "The crystal's structure or ground state is in some doubt; see the notes after the results.", "structure": {"cell": {"a": 3.278, "c": 20.728}, "sites": [["Zr", "6c", 0, 0, 0.2271], ["Zn", "3a", 0, 0, 0], ["N", "3b", 0, 0, 0.5]], "relaxed_in": "r²SCAN", "starting_structure": "a calculated one from the Alexandria database"}, "values": {"plasma_frequency_eV": 3.93, "rms_fermi_velocity_1e5_m_per_s": 4.7, "resistivity_times_mean_free_path_1e-16_ohm_m2": 15.7, "lowest_plasma_frequency_eV": 3.4, "highest_plasma_frequency_eV": 4.16, "resistivity_times_mean_free_path_along_best_axis_1e-16_ohm_m2": 13.9, "resistivity_times_mean_free_path_along_worst_axis_1e-16_ohm_m2": 21.3}, "ground_state": {"method": "r²SCAN", "program": "dft", "energy_above_hull_meV_per_atom": 97, "magnetic_order": "none"}, "notes_on_the_results": {"notes": ["The plasma frequency is 4.16 eV in the ab plane and 3.40 along c, with a root mean square of 3.93. On their own k-mesh, these sums have 0.43 states per eV and atom at the Fermi level.", "The resistivity times λ is 13.9 × 10⁻¹⁶ Ω m² in the ab plane and 21.3 along c, with a harmonic mean of 15.7.", "The remaining notes are on the crystal's structure and ground state.", "Another structure of this formula, one built by analogy with a form of Ti₂ZnN, in space group Cmcm, lies 70 meV per atom below the crystal."]}, "run_times": {"this_property": ["r²SCAN single point with band energies, 4 runs (4 atoms, 722 k-points): from 9 s to 15 s (both of those: bands at 320 k-points) on 4 vCPUs (AMD EPYC), summing to 46 s.", "r²SCAN single point with band energies (4 atoms, 722 k-points, bands at 1,030 k-points): 6 s on 16 vCPUs (AMD EPYC).", "BoltzTraP2, band interpolation and Boltzmann transport, 3 runs (4 atoms, 3 bands): from 4 s (144 irreducible k-points) to 12 s (1,030 irreducible k-points) on 4 vCPUs (AMD EPYC), summing to 21 s.", "Together these used 6.1 vCPU-minutes."]}}